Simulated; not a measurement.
{"formula": "LaSc7", "space_group": "Fm-3m", "property": "plasma frequency and Fermi velocity", "method": {"name": "r²SCAN", "program": "The DFT code and BoltzTraP2 26.3.1", "known_error": "In our tests on 28 metals, its plasma frequencies missed the measured ones by 13% in the median and were mostly too high, most of all in the magnets Fe and FeSn, at 1.7 and 2.6 times the measured."}, "notes": ["BoltzTraP2 interpolated the bands from 825 irreducible k-points. The sums over the Fermi surface are at 300 K, without spin–orbit coupling. The plasma frequency is Drude's, unscreened. All electrons are taken to have one mean free path λ, which isn't calculated. Correlations that make electrons heavier are left out.", "These are the figures of the magnetic order that is given, and can change much with that order."], "caution": "The crystal's structure or ground state is in some doubt; see the notes after the results.", "structure": {"cell": {"a": 9.43}, "sites": [["La", "4a", 0, 0, 0], ["Sc", "4b", 0.5, 0.5, 0.5], ["Sc", "24d", 0, 0.25, 0.25]], "relaxed_in": "r²SCAN", "starting_structure": "a calculated one from the Alexandria database"}, "values": {"plasma_frequency_eV": 2.03, "rms_fermi_velocity_1e5_m_per_s": 1.67, "resistivity_times_mean_free_path_1e-16_ohm_m2": 21.6}, "ground_state": {"method": "r²SCAN", "program": "dft", "energy_above_hull_meV_per_atom": 101, "magnetic_order": "antiferromagnetic"}, "notes_on_the_results": {"notes": ["On their own k-mesh, these sums have 1.48 states per eV and atom at the Fermi level.", "The remaining notes are on the crystal's structure and ground state.", "DFT often gives a metal weak moments that the real one lacks, so this one's may not be real.", "In its magnetic order, a distortion strains the crystal by up to 1.3%, which is averaged out in the structure that is given."]}, "run_times": {"this_property": ["r²SCAN single point with band energies, 10 runs (16 atoms, 216 k-points, spin-polarised): from 48 s (bands at 30 k-points) to 94 s (bands at 413 k-points) on 16 vCPUs (AMD EPYC), summing to 13 min.", "BoltzTraP2, band interpolation and Boltzmann transport, 5 runs (16 atoms): from 4 s (32 bands, 30 irreducible k-points) to 13 s (34 bands, 825 irreducible k-points) on 4 vCPUs (AMD EPYC), summing to 31 s.", "Together these used 3.4 vCPU-hours."]}}